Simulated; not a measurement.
{"formula": "Ag2Al2TeSe3", "space_group": "C2", "property": "point defect", "of": {"defect": "F on Te's site"}, "method": {"name": "HSE06 supercell at one k-point, with the atoms held where r²SCAN+rVV10 left them after a search in PBEsol, and corrected for its size", "program": "VASP 6.6.1, with our DFT code for the band gap and the permittivities, and pydefect 0.10.1 for the correction"}, "notes": ["Charges from +1 to −3 were calculated, in a supercell of 48 atoms whose images lie 11.1 Å apart. There, at one mean-value k-point, away from Γ, VASP relaxed 21 defect structures with PBEsol, and then, with r²SCAN+rVV10, the best at each charge that the defect held. A relaxation stops, often at its first step in the second functional, once it is predicted to gain under 4 meV more in the first or 8 meV in the second, and that gain is counted. One that runs out of steps may have up to 50 meV left. The size correction (after Kumagai and Oba) uses a static permittivity of 8.4 to 8.9 by axis.", "Only the nearest neighbours are listed, so longer bonds may be left out.", "The remaining notes are on the crystal's structure and ground state.", "r²SCAN+rVV10 puts Cu's and Ag's filled d levels too high, so such a compound's gap is typically 0.6 to 1.1 eV too narrow, and can close."], "caution": "Some of these results are doubtful; see the notes after them.", "values": {"host_band_gap_eV": 2.19, "stable_charges": null, "transition_levels": [{"charges": "+1/-1", "above_valence_band_eV": null, "below_conduction_band_eV": null}]}, "structure": {"cell": {"a": 12.573, "b": 6.013, "c": 6.137, "beta": 117.71}, "sites": [["Ag", "4c", 0.133, 0, 0.873], ["Al", "4c", 0.129, 0.5251, 0.3892], ["Te", "2a", 0, 0.2886, 0], ["Se", "2b", 0, 0.7369, 0.5], ["Se", "4c", 0.2495, 0.2697, 0.7107]], "relaxed_in": "r²SCAN+rVV10", "starting_structure": "a calculated one from the Open Quantum Materials Database"}, "ground_state": {"method": "r²SCAN+rVV10", "program": "our DFT code", "energy_above_hull_meV_per_atom": 29, "magnetic_order": "none"}, "notes_on_the_results": {"notes": ["VASP then ran HSE06 on three of the defect's structures and on the perfect cell, with the atoms held. Those are the states that were stable in r²SCAN or might become so, and the hybrid hasn't tested any other charge. The valence-band top is the perfect cell's highest level, moved by r²SCAN's step from its k-point to the true top, and the gap of 2.2 eV is HSE06's by our DFT code. These values leave out spin–orbit coupling, which narrows the ground state's gap by 0.06 eV.", "As the Fermi level rises through the gap, the defect's charge seems to go from +1 to −1. (+1/−1) isn't settled: at a charge of 0, the search for a trapped electron found only one that has at most a quarter of its orbital on any one atom, and whose depth this method can't give. Whatever that state's energy, the charges +1 and −1 cross 1.58 eV above the valence-band top and 0.61 eV below the conduction-band bottom, so the donor level is at least that deep. The charge of −1 may not be stable at all, since the state at a charge of 0 may lie lower.", "Counting from the valence-band top, the study from r²SCAN+rVV10's energies, in the same gap, has (+1/−1) at 1.42 eV.", "At a charge of +1, it has 2 Al at 1.86 Å, where Te had 2 Al at 2.60 Å and 2 Ag at 2.76 Å (of which 2 Ag are now 3.98 Å away), and lies 1.1 Å off the site. At a charge of −1, it has 1 Al at 1.68 Å and 2 Ag at 2.72 to 2.75 Å, where Te had 2 Al at 2.60 Å and 2 Ag at 2.76 Å (of which 1 Al is now 3.28 Å away), and lies 1.2 Å off the site, and 2 Ag atoms have moved 1.4 to 1.6 Å towards the defect's site.", "At a charge of −3 at least one starting structure didn't settle, or rearranged the whole cell, and is left out.", "These further numbers aren't settled. By HSE06's own states, at +1, 0 and −1, (+1/0) lies 0.05 eV inside the conduction band."], "on_the_method": {"known_error": "Twenty donors' levels were 0.13 eV from measured ones on average, but the eight deeper than 0.1 eV were 0.3 off and the worst 1.2."}}, "run_times": {"this_property": ["Our DFT code, r²SCAN single point, 2 runs (8 atoms): 8 s (50 k-points) and 30 s (200 k-points) on 4 vCPUs.", "Our DFT code, r²SCAN single point with band energies, 2 runs (8 atoms, 50 k-points): 9 s (bands at 5 k-points) and 18 s (bands at 106 k-points) on 4 vCPUs (AMD EPYC).", "Our DFT code, HSE06 single point with band energies (8 atoms, 50 k-points, bands at 3 k-points): 92 s on 16 vCPUs (AMD EPYC).", "Our DFT code, r²SCAN single point with band energies (8 atoms, 5×5×5 k-mesh, bands at 4 k-points): 18 s on 4 vCPUs (AMD EPYC).", "Our DFT code, r²SCAN DFPT Γ-point phonons, permittivity and Born charges with their ground state (8 atoms, 75 k-points, 7×7×7 k-mesh for the density and further k-points of its own for the field's response): 78 s on 16 vCPUs (AMD EPYC).", "pydefect, finite-size charge corrections, 27 runs: 2 to 4 s each on 4 vCPUs (AMD EPYC), summing to 72 s.", "Its runs, timed or not, include those on the perfect crystal, and the semilocal search for the defect's structures."]}}